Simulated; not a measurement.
{"series": "Co(CH2CHCH2)(CO)2* → Co(CH2CHCH2)(CO)* + CO*, on the clean faces of conductors", "what_changes": "the face", "about": "These values are gathered from the members' own records, and the series may have further members that aren't given here. A pair of members is compared in the methods that have both. The methods disagree on it if two put it in opposite orders, each by more than any stated margin, and it's otherwise too close to tell if one is within that margin. Signs are counted likewise. A percentage is null where the mean size is within the margin. Agreement between methods doesn't show that they're right.", "quantities": [{"quantity": "the reaction's energy, in eV", "methods_and_checks": ["Plane-wave PAW DFT. rev-vdW-DF2 made the structures and vibrations, from starts that learned potentials proposed, and r²SCAN+rVV10, optB88-vdW and RPBE are single points on those structures. optB88-vdW is close kin to rev-vdW-DF2, so their agreement shows little, and RPBE has no dispersion, so it binds large fragments too weakly. A star marks what is adsorbed. Each fragment is alone in its cell on a clean face, where a film that grows is crowded and rough. Energies are electronic, with no zero-point energy unless they say so. Against 9 binding energies of H, O and small molecules on Ru, Rh and Ir, derived from measurements, the mean absolute error was 0.33 eV (29% of the mean size) in rev-vdW-DF2, 0.49 (43%) in r²SCAN+rVV10, 0.33 (29%) in optB88-vdW and 0.29 (25%) in RPBE. In rev-vdW-DF2, all of them were too strong. RPBE's error is mostly that of NH₃ and two alkanes, which it binds too weakly or not at all. In rev-vdW-DF2, 7 differences between them of over 0.2 eV (0.61 on average) were 25% off, and 100% had the right sign. So rev-vdW-DF2 missed our pass mark (0.2 eV and 25%, with differences under 50% off and 85% right in sign). Trends between faces are barely tested. No measured case had a halogen, a precursor or a large ligand, or was on Mo or a compound. In all 26 whole reactions that were checked against tabulated enthalpies (of metal halides, carbonyls and RuO₄), all four methods put the way from the gaseous precursor to the film too far uphill, by a mean 1.6 to 1.9 eV a molecule (47% to 57% of the mean size). Their spread doesn't show this error, and how it's shared among the steps is unknown."], "members": [{"member": "Co(0001)", "note": "Co(CH2CHCH2)(CO)2* changes the cell's moment by -2.1 μB in rev-vdW-DF2, but by +0.0 in r²SCAN+rVV10, so their magnetic states may differ.", "rev-vdW-DF2": 0.0, "r²SCAN+rVV10": -0.16, "optB88-vdW": 0.01, "RPBE": -0.12}, {"member": "CoAl(110)", "note": "Co(CH2CHCH2)(CO)2* has a moment, but r²SCAN+rVV10 would make the whole slab a magnet. So that method ran without spin, and its energy includes rev-vdW-DF2's change with spin, of -0.03 eV.", "rev-vdW-DF2": -0.25, "r²SCAN+rVV10": -0.37, "optB88-vdW": -0.19, "RPBE": -0.04}, {"member": "CoSi(100)", "rev-vdW-DF2": -0.62, "r²SCAN+rVV10": -0.71, "optB88-vdW": -0.57, "RPBE": -0.75}, {"member": "CoSi₂(110)", "rev-vdW-DF2": -0.31, "r²SCAN+rVV10": -0.44, "optB88-vdW": -0.27, "RPBE": -0.38}, {"member": "CoSi₂(111)", "rev-vdW-DF2": -1.14, "r²SCAN+rVV10": -1.2, "optB88-vdW": -1.01, "RPBE": -1.18}], "agreement": {"margin": 0.05, "all methods but RPBE": {"on_each_member's_sign": {"agree": 4, "disagree": 0, "too_close_to_tell": 1}, "on_each_pair's_order": {"agree": 10, "disagree": 0}}, "all methods": {"on_each_member's_sign": {"agree": 3, "disagree": 0, "too_close_to_tell": 2}, "on_each_pair's_order": {"agree": 9, "disagree": 1}}, "r²SCAN+rVV10 against rev-vdW-DF2": {"on_each_member's_sign": {"agree": 4, "disagree": 0, "too_close_to_tell": 1}, "on_each_pair's_order": {"agree": 10, "disagree": 0}, "mean_difference": -0.112, "mean_absolute_difference_as_percent_of_the_mean_size": 24.1, "mean_absolute_difference_in_changes_between_members_as_percent_of_their_mean_size": 9.1}, "optB88-vdW against rev-vdW-DF2": {"on_each_member's_sign": {"agree": 4, "disagree": 0, "too_close_to_tell": 1}, "on_each_pair's_order": {"agree": 10, "disagree": 0}, "mean_difference": 0.058, "mean_absolute_difference_as_percent_of_the_mean_size": 12.5, "mean_absolute_difference_in_changes_between_members_as_percent_of_their_mean_size": 9.8}, "RPBE against rev-vdW-DF2": {"on_each_member's_sign": {"agree": 3, "disagree": 0, "too_close_to_tell": 2}, "on_each_pair's_order": {"agree": 9, "disagree": 1}, "mean_difference": -0.03, "mean_absolute_difference_as_percent_of_the_mean_size": 24.6, "mean_absolute_difference_in_changes_between_members_as_percent_of_their_mean_size": 28.7}}}, {"quantity": "the barrier, as the rise from the reactants to the highest of them, the top and the products, in eV", "methods_and_checks": ["Plane-wave PAW DFT. rev-vdW-DF2 made the structures and vibrations, from starts that learned potentials proposed, and r²SCAN+rVV10, optB88-vdW and RPBE are single points on those structures. optB88-vdW is close kin to rev-vdW-DF2, so their agreement shows little, and RPBE has no dispersion, so it binds large fragments too weakly. A star marks what is adsorbed. Each fragment is alone in its cell on a clean face, where a film that grows is crowded and rough. Energies are electronic, with no zero-point energy unless they say so. Against 15 barriers of small molecules on Ru, Rh, Ir and NiAl, derived from measurements (three are those of functionals that match molecular beams, one of them RPBE), the mean absolute error was 0.41 eV (46% of the mean size) in rev-vdW-DF2, 0.50 (55%) in r²SCAN+rVV10, 0.35 (39%) in optB88-vdW and 0.16 (18%) in RPBE. On average rev-vdW-DF2 put the 7 from the gas 0.56 eV (77%) too low, the 5 splittings on the surface 0.29 eV (31%) too low and the 3 recombinations 0.28 eV (22%) too high. In rev-vdW-DF2, 29 differences between them of over 0.2 eV (0.87 on average) were 58% off, and 86% had the right sign. So rev-vdW-DF2 missed our pass mark (0.2 eV and 25%, with differences under 50% off and 85% right in sign). RPBE met it. Trends between faces are barely tested. No measured case had a halogen, a precursor or a large ligand, or was on Mo or a silicide. In all 26 whole reactions that were checked against tabulated enthalpies (of metal halides, carbonyls and RuO₄), all four methods put the way from the gaseous precursor to the film too far uphill, by a mean 1.6 to 1.9 eV a molecule (47% to 57% of the mean size). Their spread doesn't show this error, and how it's shared among the steps is unknown."], "members": [{"member": "Co(0001)", "note": "Co(CH2CHCH2)(CO)2* changes the cell's moment by -2.1 μB in rev-vdW-DF2, but by +0.0 in r²SCAN+rVV10, so their magnetic states may differ. On a rigid slab the saddle has no imaginary mode, so its lowest one is left out of the rates. The top changes the cell's moment by -1.6 μB in rev-vdW-DF2, but by +0.5 in r²SCAN+rVV10, so their magnetic states may differ.", "rev-vdW-DF2": 0.27, "r²SCAN+rVV10": 0.0, "optB88-vdW": 0.27, "RPBE": 0.27}, {"member": "CoAl(110)", "note": "Co(CH2CHCH2)(CO)2* has a moment, but r²SCAN+rVV10 would make the whole slab a magnet. So that method ran without spin, and its energy includes rev-vdW-DF2's change with spin, of -0.03 eV. The top has a moment, but r²SCAN+rVV10 would make the whole slab a magnet. So that method ran without spin, and its energy includes rev-vdW-DF2's change with spin, of -0.16 eV. ", "optB88-vdW": 0.3, "RPBE": 0.24}, {"member": "CoSi(100)", "rev-vdW-DF2": 0.22, "r²SCAN+rVV10": 0.22, "optB88-vdW": 0.22, "RPBE": 0.13}, {"member": "CoSi₂(110)", "note": "The saddle's mode hardly changes the reacting Co–C distance, so it's mainly another motion, such as a turn, a slide or an approach to the slab.", "rev-vdW-DF2": 0.55, "r²SCAN+rVV10": 0.62, "optB88-vdW": 0.55, "RPBE": 0.64}, {"member": "CoSi₂(111)", "note": "On the lowest proposed path DFT found no saddle, and its start relaxed straight to the products.", "r²SCAN+rVV10": 0.27, "optB88-vdW": 0.28, "RPBE": 0.26}]}]}